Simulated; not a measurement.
{"formula": "C7H5O2Cl", "space_group": "P2_1", "property": "refractive index and optical absorption", "method": {"name": "r²SCAN+rVV10 by independent particles, moved to HSE06's gap, without excitons, local fields, phonons or spin–orbit coupling", "program": "dft", "known_error": "In our tests on three crystals of molecules or rare-gas atoms the refractive index was 6 to 9% too high, partly because their relaxed cells are denser than the measured ones."}, "notes": ["Local fields, which are strong in a molecule or a molecular ion, would lower the index most along its bonds, and can halve the birefringence, though they hardly changed a carbonate's.", "The onsets rest on HSE06's gap, which is too narrow in such crystals, and leave out excitons, which lower a real edge and so take back much of that error, or reverse it. In our two tests, that gap lay 0.3 and 0.4 eV above the measured edge of absorption.", "Coordinates of k are in the reciprocal axes of the conventional cell.", "The remaining notes are on the crystal's structure and ground state.", "In a crystal of molecules, the gap in r²SCAN+rVV10 was typically 35 to 45% narrower than by G₀W₀ in our tests."], "structure": {"cell": {"a": 3.701, "b": 5.534, "c": 15.068, "beta": 93.23}, "sites": [["C", "2a", 0.0106, 0, 0.2031], ["C", "2a", 0.0527, 0.0647, 0.2926], ["C", "2a", 0.1258, 0.153, 0.1382], ["C", "2a", 0.2173, 0.2881, 0.316], ["C", "2a", 0.2603, 0.3635, 0.4079], ["C", "2a", 0.2874, 0.3734, 0.1615], ["C", "2a", 0.3358, 0.4417, 0.2493], ["H", "2a", 0.0211, 0.4794, 0.5872], ["H", "2a", 0.117, 0.3298, 0.8151], ["H", "2a", 0.0892, 0.1021, 0.0689], ["H", "2a", 0.396, 0.5385, 0.421], ["H", "2a", 0.4631, 0.6116, 0.2687], ["O", "2a", 0.0662, 0.4107, 0.6473], ["O", "2a", 0.1518, 0.243, 0.4699], ["Cl", "2a", 0.4276, 0.5598, 0.077]], "relaxed_in": "r²SCAN+rVV10", "starting_structure": "a measured one from the Crystallography Open Database"}, "values": {"refractive_index_at_long_wavelengths": 1.85, "electronic_permittivity": 3.41, "refractive_index_at_589_nm": 1.92, "refractive_index_at_589_nm_by_polarisation": {"nearly perpendicular to the bc plane": 1.63, "along b": 1.92, "at 3° from c": 2.16}, "birefringence_at_long_wavelengths": 0.459, "birefringence_at_589_nm": 0.529, "abbe_number": 14, "onset_of_direct_absorption_at_1_per_μm_eV": 3.46, "onset_above_band_gap_eV": 0.01, "onset_of_direct_absorption_at_10_per_μm_eV": 3.48, "direct_absorption_at_589_nm_per_μm": 0, "efficiency_of_an_ideal_solar_cell_0.5_μm_thick_by_direct_absorption_percent": 1.4}, "ground_state": {"method": "r²SCAN+rVV10", "program": "dft", "energy_above_hull_meV_per_atom": 265, "magnetic_order": "none"}, "notes_on_the_results": {"notes": ["Every transition is moved up by 0.80 eV, which makes the least direct gap 3.46 eV, as in HSE06. That is also its band gap, to within 0.02 eV.", "The transition across r²SCAN+rVV10's least direct gap, at a point near k = (0.5, 0.47, −0.5), is weak: its Kane energy 2|p|²/m is 0.47 eV, as a mean over polarisations. Several states lie at each end, and the Kane energy is summed over those at one end. The first transition at that point whose mean Kane energy is 1 eV or more lies 1.41 eV higher. But absorption is strong just above that gap, so the transition across the least direct gap doesn't describe the edge.", "Some polarisation reaches 1 per μm at 3.46 eV, and at 4.25 eV all of them do, a spread of 0.78 eV. The first polarisation lies along b and the last at 25° from a, 90° apart.", "Up to 10 eV, the mean ε₂, smoothed by 0.1 eV, has 6 peaks, of which the lowest in energy and the most prominent are 2.0 at 3.7 eV, 4.5 at 4.9 eV, 3.7 at 6.5 eV and 1.5 at 9.4 eV.", "The remaining notes are on the crystal's structure and ground state.", "Its volume ends 7% smaller than in the measured structure from which it began. The calculation leaves out thermal and zero-point expansion."]}, "run_times": {"this_property": ["HSE06 single point with band energies (30 atoms, 30 k-points, bands at 8 k-points): 33 s on 16 vCPUs (AMD EPYC).", "r²SCAN+rVV10 single point with independent-particle optics (30 atoms, 60 k-points, 15-point k-mesh for the optics, 127 bands, k·p interpolation between the k-points): 17 s on 16 vCPUs (AMD EPYC).", "r²SCAN+rVV10 single point with independent-particle optics (30 atoms, 60 k-points, 1 k-point for the optics, 43 empty bands): 18 s on 16 vCPUs (AMD EPYC).", "Together these used 18 vCPU-minutes."]}}